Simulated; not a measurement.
{"formula": "YSb3", "space_group": "Pmm2", "property": "plasma frequency and Fermi velocity", "method": {"name": "r²SCAN+rVV10", "program": "The DFT code and BoltzTraP2 26.3.1", "known_error": "In our tests on 28 metals, its plasma frequencies missed the measured ones by 13% in the median and were mostly too high, most of all in the magnets Fe and FeSn, at 1.7 and 2.6 times the measured."}, "notes": ["BoltzTraP2 interpolated the bands from 14322 irreducible k-points. The sums over the Fermi surface are at 300 K, without spin–orbit coupling. The plasma frequency is Drude's, unscreened. All electrons are taken to have one mean free path λ, which isn't calculated. Correlations that make electrons heavier are left out."], "caution": "Some of these results are doubtful; see the notes after them.", "structure": {"cell": {"a": 4.352, "b": 6.187, "c": 4.472}, "sites": [["Y", "1a", 0, 0, 0], ["Sb", "1b", 0, 0.5, 0.0944], ["Sb", "1c", 0.5, 0, 0.5094], ["Sb", "1d", 0.5, 0.5, 0.6637]], "relaxed_in": "r²SCAN+rVV10", "starting_structure": "a calculated one from the Alexandria database"}, "values": {"plasma_frequency_eV": 1.86, "rms_fermi_velocity_1e5_m_per_s": 9.43, "resistivity_times_mean_free_path_1e-16_ohm_m2": 155, "lowest_plasma_frequency_eV": 0.66, "highest_plasma_frequency_eV": 3.04, "resistivity_times_mean_free_path_along_best_axis_1e-16_ohm_m2": 66.0, "resistivity_times_mean_free_path_along_worst_axis_1e-16_ohm_m2": 643}, "ground_state": {"method": "r²SCAN+rVV10", "program": "dft", "energy_above_hull_meV_per_atom": 99, "magnetic_order": "none"}, "notes_on_the_results": {"notes": ["The plasma frequency is 3.04 eV along b, 0.88 along a and 0.66 along c, with a root mean square of 1.86. On their own k-mesh, these sums have 0.045 states per eV and atom at the Fermi level.", "The resistivity times λ is 66.0 × 10⁻¹⁶ Ω m² along b, 380 along a and 643 along c, with a harmonic mean of 155.", "Its free electrons move almost only along one direction. Such a metal often opens a gap by a Peierls distortion, which needs a larger cell or less symmetry than the relaxation allows."]}, "run_times": {"this_property": ["r²SCAN+rVV10 single point with band energies (4 atoms, 392 k-points, bands at 123 k-points): 12 s on 4 vCPUs (AMD EPYC).", "r²SCAN+rVV10 single point with band energies, 15 runs (4 atoms, 392 k-points): from 5 s (bands at 288 k-points) to 32 s (bands at 2,864 k-points) on 16 vCPUs (AMD EPYC), summing to 3.9 min.", "BoltzTraP2, band interpolation and Boltzmann transport, 4 runs (4 atoms): from 10 s (5 bands, 123 irreducible k-points) to 29 s (6 bands, 1,936 irreducible k-points) on 4 vCPUs (Intel Xeon), summing to 60 s.", "BoltzTraP2, band interpolation and Boltzmann transport, 2 runs (4 atoms, 6 bands): 85 s (5,115 irreducible k-points) and 11 min (14,322 irreducible k-points) on 32 vCPUs (AMD EPYC).", "Together these used 7.8 vCPU-hours."]}}